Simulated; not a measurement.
{"material": "amorphous SiO₂/largely crystalline HfO₂ with an oxide layer of 75% Sc and 25% In", "family": "dipole layers between amorphous silica and largely crystalline hafnia", "design": {"dopant": "Sc", "codopant": "In", "share": 25}, "added_cations_1e14_per_cm2": {"In": 1.81, "Sc": 5.44}, "method": "Learned potentials made this structure. NEP89 quenched the two films, and PET-MAD relaxed them, and then, with every mass set to 25 u, melted the middle of the stack at 5000 K, held it at 3200 K for 4.5 ps, cooled it to 1400 K in 9 ps and then to 100 K, and relaxed it. r²SCAN at 500 eV (PAW, Γ point, dipole correction) then relaxed it for up to 12 steps, towards 0.12 eV/Å. Atoms tagged 0 stayed where the potentials put them, and those tagged 2 moved as one body. The undoped stacks' and crystalline oxides' values were calculated beforehand in the DFT code, with the same PAW files. A threshold shift is the vacuum step of a blank, which is the same stack with a layer of HfO₂, less this stack's.", "check_against_measurements": "This method missed its check: for six elements, differences between mean shifts were 0.32 V off, where 0.25 was allowed and predicting no change gives 0.44. That supports a large change's direction, and not its size. The other quantities are unchecked. No measured shift was compared for In. Measured with Sc alone, in other stacks: −0.05 V for a whole film of its oxide, with fixed charge taken out (Adachi et al., ECS Transactions 11(4), 157, 2007).", "limits": "There is no silicon channel, gate metal or fixed charge, and the layer was put at the interface by hand. The potentials have no explicit long-range electrostatics. PET-MAD's energies favour large dipoles more than r²SCAN's do, so it probably exaggerates differences between layers. The slab's free faces can set its gap. The melt's height is fixed by an assumed volume for each oxide, which the added thickness mostly repeats.", "note": "This is one small glass. Its step scatters from glass to glass by 0.6 to 1.2 V, depending on the layer, so only the mean of many is a prediction. A state's shares are as the DFT code divides it among the atoms, and another division would give other shares.", "zero_of_the_shifts": "The blank only adds HfO₂ to HfO₂, which should shift nothing, yet its vacuum step lies 0.26 ± 0.05 V from that of the stack with no layer, for an unknown cause. So the zero of these shifts is unsure by about that much, and those from the blank were mostly more negative than the measured ones. This layer's mean shift is negative from the blank and positive from the stack with no layer, so the calculation doesn't show which way it moves a threshold.", "threshold_shift_of_all_cells_V": {"mean": -0.006, "standard_error": 0.071, "cells": 124, "mean_from_the_stack_with_no_layer": 0.261}, "r2SCAN": {"vacuum_step_hafnia_less_silica_eV": -1.25, "slab_gap_eV": 3.423, "highest_filled_state_shares": {"Si": 0.0, "O": 0.95, "Hf": 0.04, "Sc": 0.0, "In": 0.0}, "lowest_empty_state_shares": {"Si": 0.0, "O": 0.46, "Hf": 0.15, "Sc": 0.01, "In": 0.38}, "threshold_shift_V": -0.017, "largest_force_left_eV_per_angstrom": 0.2, "dopants": {"In": {"effective_coordination_number": 4.86, "oxygen_bond_angstrom": 2.177, "share_of_its_oxygens_on_Si": 0.27, "share_of_its_oxygens_on_Hf": 0.55}, "Sc": {"effective_coordination_number": 5.16, "oxygen_bond_angstrom": 2.073, "share_of_its_oxygens_on_Si": 0.43, "share_of_its_oxygens_on_Hf": 0.52}}, "Si_O_Si_bridges": 41, "oxygens_on_one_Si": 14, "O_O_bonds": 0}, "structure_from_the_learned_potentials": {"cell_angstrom": [10.5, 10.5, 29.0], "elements": "Si O Si O O O O O O Si O O Si O O O Si O O O Si O O O Si O O O O O Si O Si Si Si Si Si Si O O O O O Si Si O O O Si O O Si O Si Si O O Si O Si O O O O Si O O O O O Si O O O O Hf O O O O Hf O O Hf O Hf Hf O O O O O Hf O Hf O Hf O Hf Hf Hf O Hf O Hf O Hf O Hf O O Hf O O Hf O Hf O O O O O O Hf Hf Hf Hf O O O O Hf O O O O O O O O O Hf O O O Sc O O O O Sc O In Sc Sc O Sc O O Sc O In O O", "tags": "11010110011110111000000011111010111100011100100100101001100110111001000112222112122212121111211211121212221122211211221112111221122222221111221211111111111111111111", "positions_angstrom": [[0.161, 3.81, 13.632], [8.039, 1.008, 12.583], [9.562, 9.841, 6.637], [9.178, 9.297, 14.146], [8.583, 8.67, 6.029], [10.399, 1.061, 11.13], [2.147, 1.191, 12.247], [3.155, 3.699, 8.192], [9.185, 4.072, 5.932], [7.507, 5.628, 14.717], [2.174, 10.317, 10.101], [6.049, 6.137, 15.204], [7.769, 8.234, 9.831], [2.905, 9.26, 7.925], [3.824, 8.135, 10.266], [8.328, 2.167, 10.258], [2.581, 8.858, 9.476], [1.441, 1.63, 7.628], [7.373, 2.01, 6.112], [2.531, 6.176, 7.642], [7.741, 3.559, 6.563], [5.068, 5.57, 7.922], [2.299, 7.861, 5.701], [6.284, 1.317, 8.383], [1.209, 0.154, 11.346], [1.56, 2.849, 10.007], [7.021, 9.455, 10.532], [5.91, 3.042, 13.032], [6.592, 7.958, 12.948], [8.574, 0.166, 7.654], [6.694, 6.595, 12.061], [7.752, 3.458, 8.219], [3.75, 6.706, 11.103], [7.051, 2.468, 9.299], [5.21, 2.496, 11.701], [9.072, 1.797, 11.624], [7.122, 0.737, 7.127], [2.515, 6.272, 6.024], [0.587, 4.054, 7.647], [0.671, 9.251, 11.889], [10.46, 9.189, 16.675], [3.344, 5.561, 10.033], [2.121, 0.061, 5.724], [1.067, 1.28, 6.059], [2.705, 7.483, 13.822], [4.037, 5.784, 5.547], [10.129, 0.573, 5.724], [1.33, 7.849, 9.796], [3.575, 5.255, 8.476], [0.416, 9.106, 7.149], [9.399, 3.015, 12.745], [7.108, 8.424, 6.728], [1.372, 3.676, 12.551], [5.492, 5.781, 6.361], [1.964, 9.177, 6.598], [7.461, 6.845, 10.66], [5.158, 6.208, 11.719], [1.657, 3.068, 8.364], [7.347, 8.009, 8.287], [2.176, 2.778, 11.519], [9.375, 8.534, 9.877], [6.373, 9.893, 6.568], [3.678, 6.7, 14.862], [10.316, 5.305, 13.945], [0.091, 8.074, 10.837], [0.985, 2.749, 5.35], [1.237, 5.369, 5.476], [5.917, 2.98, 10.32], [6.233, 7.219, 6.095], [6.572, 4.59, 6.035], [0.334, 4.105, 6.047], [7.419, 5.501, 13.047], [7.555, 1.344, 19.97], [2.318, 8.213, 21.83], [0.556, 3.28, 23.645], [4.067, 7.099, 22.117], [5.813, 5.693, 21.631], [4.148, 7.014, 20.016], [0.641, 6.915, 20.014], [7.572, 0.473, 23.582], [5.685, 0.56, 19.535], [4.063, 3.284, 23.643], [0.562, 0.471, 23.588], [4.061, 1.848, 22.118], [8.518, 6.776, 15.151], [0.567, 7.096, 22.123], [9.415, 0.554, 19.437], [7.559, 3.282, 23.641], [4.074, 1.782, 20.015], [8.963, 9.132, 19.078], [3.707, 10.075, 18.902], [7.453, 9.241, 16.578], [9.31, 4.432, 23.218], [5.879, 1.47, 17.74], [5.828, 5.445, 19.505], [2.306, 0.436, 21.633], [7.602, 7.926, 18.236], [2.099, 1.944, 17.733], [7.634, 2.957, 17.148], [2.309, 4.431, 23.218], [4.262, 8.291, 18.29], [5.811, 2.964, 21.823], [1.005, 3.434, 16.938], [4.06, 5.723, 23.584], [0.557, 1.846, 22.116], [4.074, 8.532, 23.645], [9.943, 7.371, 13.861], [0.862, 9.92, 19.242], [5.812, 4.433, 23.212], [7.567, 8.532, 23.643], [5.818, 8.216, 21.822], [9.011, 10.197, 15.871], [0.464, 1.813, 20.017], [9.31, 5.692, 21.637], [2.392, 5.831, 19.49], [9.31, 6.818, 17.969], [9.32, 9.684, 23.214], [9.321, 8.214, 21.83], [5.715, 6.696, 17.858], [2.859, 4.128, 16.387], [3.561, 8.881, 13.607], [0.572, 8.529, 23.65], [7.381, 6.824, 19.957], [2.231, 0.878, 19.478], [0.352, 8.193, 18.344], [7.563, 1.848, 22.112], [5.82, 9.681, 23.213], [7.358, 4.23, 18.929], [5.644, 3.809, 16.716], [5.815, 0.439, 21.631], [7.558, 5.725, 23.59], [7.567, 7.099, 22.118], [4.064, 0.473, 23.587], [2.308, 2.96, 21.833], [9.316, 0.439, 21.627], [2.304, 5.688, 21.635], [4.746, 8.892, 16.439], [9.478, 3.754, 17.473], [4.03, 4.704, 18.86], [1.269, 7.72, 14.442], [0.561, 5.721, 23.595], [2.319, 9.682, 23.219], [7.543, 1.448, 15.527], [9.31, 2.966, 21.825], [8.99, 1.183, 17.584], [5.849, 0.132, 16.128], [10.06, 7.013, 11.889], [5.091, 0.859, 11.925], [3.723, 3.117, 11.58], [6.084, 9.175, 18.996], [7.558, 2.636, 13.906], [1.022, 4.622, 18.669], [9.402, 5.123, 19.195], [5.313, 8.033, 14.656], [4.067, 2.569, 17.041], [7.836, 4.116, 15.285], [4.529, 5.416, 16.374], [5.842, 10.043, 14.223], [4.169, 1.3, 15.496], [6.747, 9.964, 12.374], [0.425, 2.976, 15.013], [3.914, 0.431, 13.65], [2.376, 7.367, 18.061], [2.691, 6.789, 12.329]]}, "structure_after_r2SCAN": {"cell_angstrom": [10.5, 10.5, 29.0], "elements": "Si O Si O O O O O O Si O O Si O O O Si O O O Si O O O Si O O O O O Si O Si Si Si Si Si Si O O O O O Si Si O O O Si O O Si O Si Si O O Si O Si O O O O Si O O O O O Si O O O O Hf O O O O Hf O O Hf O Hf Hf O O O O O Hf O Hf O Hf O Hf Hf Hf O Hf O Hf O Hf O Hf O O Hf O O Hf O Hf O O O O O O Hf Hf Hf Hf O O O O Hf O O O O O O O O O Hf O O O Sc O O O O Sc O In Sc Sc O Sc O O Sc O In O O", "tags": "11010110011110111000000011111010111100011100100100101001100110111001000112222112122212121111211211121212221122211211221112111221122222221111221211111111111111111111", "positions_angstrom": [[0.037, 4.004, 13.497], [8.152, 1.246, 12.708], [9.562, 9.841, 6.637], [8.779, 9.427, 13.784], [8.583, 8.67, 6.029], [10.307, 1.21, 11.014], [2.031, 1.312, 12.157], [3.155, 3.699, 8.192], [9.185, 4.072, 5.932], [7.33, 5.834, 14.666], [2.129, 10.394, 10.048], [5.855, 6.328, 15.062], [7.773, 8.277, 9.818], [2.905, 9.26, 7.925], [3.811, 8.195, 10.258], [8.107, 2.204, 10.312], [2.573, 8.919, 9.475], [1.441, 1.63, 7.628], [7.373, 2.01, 6.112], [2.531, 6.176, 7.642], [7.741, 3.559, 6.563], [5.068, 5.57, 7.922], [2.299, 7.861, 5.701], [6.284, 1.317, 8.383], [1.107, 0.287, 11.228], [1.486, 2.934, 9.992], [7.154, 9.52, 10.599], [5.892, 3.258, 12.799], [6.521, 8.005, 12.892], [8.574, 0.166, 7.654], [6.614, 6.658, 12.002], [7.752, 3.458, 8.219], [3.681, 6.761, 11.072], [6.938, 2.533, 9.26], [5.138, 2.652, 11.529], [9.026, 1.983, 11.577], [7.122, 0.737, 7.127], [2.515, 6.272, 6.024], [0.587, 4.054, 7.647], [0.547, 9.394, 11.781], [10.157, 9.377, 16.301], [3.311, 5.599, 10.015], [2.121, 0.061, 5.724], [1.067, 1.28, 6.059], [2.535, 7.662, 13.668], [4.037, 5.784, 5.547], [10.129, 0.573, 5.724], [1.334, 7.901, 9.786], [3.575, 5.255, 8.476], [0.416, 9.106, 7.149], [9.33, 3.355, 12.481], [7.108, 8.424, 6.728], [1.329, 3.83, 12.532], [5.492, 5.781, 6.361], [1.964, 9.177, 6.598], [7.405, 6.886, 10.619], [5.072, 6.264, 11.721], [1.657, 3.068, 8.364], [7.347, 8.009, 8.287], [2.102, 2.91, 11.496], [9.383, 8.522, 9.746], [6.373, 9.893, 6.568], [3.463, 6.906, 14.755], [10.267, 5.493, 13.931], [0.061, 8.148, 10.769], [0.985, 2.749, 5.35], [1.237, 5.369, 5.476], [5.745, 3.183, 10.112], [6.233, 7.219, 6.095], [6.572, 4.59, 6.035], [0.334, 4.105, 6.047], [7.37, 5.594, 13.007], [7.268, 1.654, 19.65], [2.017, 8.51, 21.54], [0.254, 3.576, 23.355], [3.766, 7.396, 21.826], [5.512, 5.99, 21.341], [3.856, 7.324, 19.737], [0.349, 7.217, 19.726], [7.27, 0.77, 23.292], [5.384, 0.834, 19.257], [3.762, 3.58, 23.353], [0.261, 0.768, 23.298], [3.76, 2.145, 21.828], [8.363, 6.967, 15.085], [0.266, 7.393, 21.833], [9.137, 0.818, 19.154], [7.258, 3.579, 23.351], [3.779, 2.076, 19.733], [8.698, 9.393, 18.799], [3.443, 10.361, 18.636], [7.233, 9.484, 16.297], [9.009, 4.729, 22.928], [5.596, 1.7, 17.46], [5.542, 5.757, 19.237], [2.005, 0.733, 21.343], [7.324, 8.188, 17.956], [1.84, 2.156, 17.436], [7.333, 3.148, 16.977], [2.008, 4.728, 22.928], [3.991, 8.584, 18.0], [5.51, 3.261, 21.533], [0.735, 3.652, 16.72], [3.759, 6.02, 23.294], [0.256, 2.143, 21.826], [3.772, 8.828, 23.355], [9.785, 7.515, 13.772], [0.573, 10.21, 18.907], [5.511, 4.73, 22.922], [7.266, 8.829, 23.353], [5.517, 8.513, 21.531], [8.742, 10.46, 15.552], [0.181, 2.094, 19.725], [9.009, 5.989, 21.347], [2.104, 6.172, 19.193], [9.026, 7.063, 17.73], [9.019, 9.981, 22.924], [9.02, 8.511, 21.54], [5.467, 7.007, 17.597], [2.563, 4.307, 16.081], [3.433, 9.006, 13.377], [0.271, 8.826, 23.36], [7.083, 7.118, 19.691], [1.95, 1.148, 19.2], [0.052, 8.473, 18.045], [7.262, 2.145, 21.822], [5.519, 9.978, 22.923], [7.012, 4.522, 18.65], [5.346, 3.977, 16.427], [5.514, 0.736, 21.341], [7.257, 6.022, 23.3], [7.266, 7.396, 21.827], [3.763, 0.77, 23.296], [2.007, 3.257, 21.543], [9.015, 0.736, 21.336], [2.002, 5.985, 21.345], [4.508, 9.163, 16.177], [9.216, 3.888, 17.41], [3.753, 5.122, 18.44], [1.1, 7.986, 14.266], [0.26, 6.018, 23.305], [2.018, 9.979, 22.928], [7.274, 1.699, 15.298], [9.008, 3.263, 21.535], [8.751, 1.345, 17.272], [5.628, 0.367, 15.863], [9.994, 7.112, 11.832], [5.096, 1.035, 11.688], [3.637, 3.255, 11.559], [5.816, 9.463, 18.709], [7.494, 2.964, 13.744], [0.801, 4.932, 18.351], [9.126, 5.375, 18.957], [5.136, 8.194, 14.476], [3.777, 2.724, 16.625], [7.664, 4.343, 15.256], [4.245, 5.595, 16.21], [5.751, 10.166, 13.993], [3.972, 1.445, 15.145], [7.118, 9.946, 12.509], [0.083, 3.073, 14.837], [3.886, 0.534, 13.286], [2.08, 7.704, 17.789], [2.556, 6.857, 12.236]]}, "run_times": ["melt and quench of 2 cells with the learned potential PET-MAD, 64 runs (164 atoms): 2,433 to 5,319 s each on 4 vCPUs (AMD EPYC, Intel Xeon).", "r²SCAN relaxation, 126 runs (164 atoms): 102 to 1,076 s each on 16 vCPUs (AMD EPYC, Intel Xeon).", "HSE06 single point, 4 runs (164 atoms): 652 to 1,494 s each on 16 vCPUs (AMD EPYC, Intel Xeon)."]}